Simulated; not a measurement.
{"formula": "MgVO3", "space_group": "Cmcm", "property": "magnetic ordering temperature, exchange couplings and magnons", "method": {"name": "r²SCAN+U (U = 1 eV on V) fit to collinear orders' energies, with a classical Monte Carlo", "program": "The DFT code and UppASD 6.0.2", "known_error": "On oxides and fluorides with a U it was mostly too low, and came within a quarter of the measured ordering temperature for 7 of 9 in our first test but only 1 of 11 in a second, where it gave 0.1 to 2 times the measured one, and it was far too high for a ferromagnetic iodide."}, "notes": ["These values belong to the calculated collinear order, which may well not be the real one, and another order would have others.", "The couplings are from the energies of collinear orders, with the relaxed crystal held. 16 runs were made, in cells of up to 20 atoms. The k-meshes have 36 to 72 points.", "The Curie–Weiss temperature is much rougher than an ordering temperature, and can have the wrong sign where couplings compete.", "A coupling's neighbours are the number of such pairs that an atom of its first site has, on average.", "With the same couplings, quantum spins S would have mean-field and Curie–Weiss temperatures (S + 1)/S times as large as these classical ones.", "With a U the couplings and magnons may still be too strong. Classical spins order too low, which can hide that in the temperature.", "The remaining notes are on the crystal's structure and ground state.", "r²SCAN+U can choose the wrong magnetic order, or give one to a crystal that really has none.", "A U can give moments to a compound with one d electron that really has none, as it does the metal SrVO₃, and VO₂, whose ions really pair."], "caution": "Some of these results are doubtful; see the notes after them.", "values": {"neel_temperature_K": null, "mean_field_temperature_K": 42, "curie_weiss_temperature_K": 39, "model_keeps_the_order": true, "magnon_bandwidth_meV": 44, "fastest_magnon_speed_km_per_s": 1.6, "mean_spins_with_what_they_induce_μB": {"V": 1.0}, "chief_couplings": [{"pair": "V–V", "distance_Å": 2.98, "neighbours": 2, "spins": "parallel", "J_meV": 5.29}, {"pair": "V–V", "distance_Å": 5.19, "neighbours": 4, "spins": "half opposed", "J_meV": -0.02}, {"pair": "V–V", "distance_Å": 5.23, "neighbours": 2, "spins": "parallel", "J_meV": -0.07}, {"pair": "V–V", "distance_Å": 5.26, "neighbours": 2, "spins": "opposed", "J_meV": -0.3}, {"pair": "V–V", "distance_Å": 5.7, "neighbours": 4, "spins": "half opposed", "J_meV": 0.05}, {"pair": "V–V", "distance_Å": 6.04, "neighbours": 4, "spins": "opposed", "J_meV": 0.03}]}, "structure": {"cell": {"a": 5.258, "b": 10.104, "c": 5.229}, "sites": [["Mg", "4c", 0, 0.0743, 0.25], ["V", "4c", 0, 0.4294, 0.25], ["O", "4c", 0, 0.2663, 0.25], ["O", "8e", 0.2623, 0, 0]], "relaxed_in": "r²SCAN+U (U = 1 eV on V)", "starting_structure": "a measured one from the Crystallography Open Database"}, "measured": ["The measured Néel temperature is 5.2 ± 0.5 K, by electron spin resonance and susceptibility, for the crystal whose published structure has space group Cmc2_1 (Choukroun et al., The European Physical Journal B, 2000)."], "ground_state": {"method": "r²SCAN+U", "program": "dft", "energy_above_hull_meV_per_atom": 0, "magnetic_order": "antiferromagnetic", "kind_of_order_is_decided_in_this_method": false}, "notes_on_the_results": {"notes": ["They are fitted to E = −Σ J e·e over pairs of unit vectors, so a positive J favours parallel spins. There are 7 couplings, out to 7.4 Å, which take in those of longer bonds. Of the couplings, 1 is too small to tell from none, and taken as none. The fit misses the energies by 0.01 meV per spin, where those energies span 11 meV per spin.", "All of one atom's couplings add up to: V +10.9 meV. In such a sum each counts as positive where it favours this order. In the model, parallel spins lie 0.40 meV per spin above this order, with the structure held.", "This order isn't quite stable in the model, but cooling it in UppASD finds nothing that is lower by a thousandth of its energy.", "In a classical Monte Carlo (UppASD) it orders at 6.6 K, against 42 K in mean field. In two directions or three the order has next to no stiffness against a slow twist, since its couplings are weak there, or cancel. The Monte Carlo's figure then rests on what little holds the order together, and on the shape of the sample that was simulated, so it isn't given as a value. Whether and where the real crystal orders would also depend on quantum fluctuations and on the anisotropy, which is left out.", "The magnons are from linear spin-wave theory without anisotropy. The long waves' speed in the slowest direction couldn't be settled.", "The remaining notes are on the crystal's structure and ground state.", "The crystal's relaxation began in space group Cmc2_1 with 10 atoms in the primitive cell, and ended within 0.03 Å of the higher symmetry of space group Cmcm.", "The magnetic order is undecided, since the lowest states are too close to rank with confidence.", "The gap depends on the order: in r²SCAN+U and on the same k-points, another state, with a net moment of 1.0 μB per formula unit, has a gap that is 0.14 eV narrower."]}, "run_times": {"this_property": ["r²SCAN+U single point, 14 runs (spin-polarised): from 15 s (10 atoms, 72 k-points) to 1.7 min (20 atoms, 36 k-points) on 4 vCPUs (Intel Xeon), summing to 13 min.", "r²SCAN+U single point, 2 runs (20 atoms, spin-polarised): 11 s (48 k-points) and 14 s (36 k-points) on 16 vCPUs (AMD EPYC).", "UppASD, classical Heisenberg Monte Carlo temperature scan with the model's ground state and spin waves (4 spins and 36 couplings per cell, supercells of some thousands of spins): 66 s on 16 vCPUs (AMD EPYC).", "Together these used 75 vCPU-minutes."]}}